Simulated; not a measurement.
{"series": "The ions of PdL (L neutral), in the gas", "what_changes": "the ligand L", "about": "These values are gathered from the members' own records, and the series may have further members that aren't given here. A pair of members is compared in the methods that have both. The methods disagree on it if two put it in opposite orders, each by more than any stated margin, and it's otherwise too close to tell if one is within that margin. Signs are counted likewise. A percentage is null where the mean size is within the margin. Agreement between methods doesn't show that they're right.", "quantities": [{"quantity": "the vertical ionisation energy, in eV", "methods_and_checks": ["Single points in PySCF, in a triple-zeta basis with diffuse functions (quadruple zeta for CCSD(T)), on ωB97X-D3(BJ) structures, with a shared spin–orbit shift and, unless the value is vertical, zero-point energy. A member may never have been made. The check that follows covers only the members that are marked as within it. On 24 measured vertical ionisation energies of transition metals' compounds (d⁰ and d¹⁰ halides and oxides, metallocenes and two carbonyls), ωB97M-V is off by a mean of 0.22 eV (2.3%), which passes the limit of 5% that was set beforehand, as do its trends."], "members": [{"member": "Pd(CO) (L = CO, carbonyl)", "ωB97M-V": 8.49, "PBE0-D3(BJ)": 8.58, "r²SCAN-D4": 8.74, "B2GP-PLYP-D3(BJ)": 8.77, "CCSD(T)": 8.66}, {"member": "Pd(PF3) (L = PF3, trifluorophosphine)", "ωB97M-V": 8.76, "PBE0-D3(BJ)": 8.77, "r²SCAN-D4": 8.8, "B2GP-PLYP-D3(BJ)": 9.02, "CCSD(T)": 8.94}, {"member": "Pd(PMe3) (L = PMe3, trimethylphosphine)", "ωB97M-V": 6.78, "PBE0-D3(BJ)": 6.76, "r²SCAN-D4": 6.85, "B2GP-PLYP-D3(BJ)": 7.03, "CCSD(T)": 7.01}], "agreement": {"margin": 0.05, "all methods": {"on_each_member's_sign": {"agree": 3, "disagree": 0}, "on_each_pair's_order": {"agree": 3, "disagree": 0}}, "PBE0-D3(BJ) against ωB97M-V": {"on_each_member's_sign": {"agree": 3, "disagree": 0}, "on_each_pair's_order": {"agree": 3, "disagree": 0}, "mean_difference": 0.0267, "mean_absolute_difference_as_percent_of_the_mean_size": 0.5, "mean_absolute_difference_in_changes_between_members_as_percent_of_their_mean_size": 5.6}, "r²SCAN-D4 against ωB97M-V": {"on_each_member's_sign": {"agree": 3, "disagree": 0}, "on_each_pair's_order": {"agree": 3, "disagree": 0}, "mean_difference": 0.12, "mean_absolute_difference_as_percent_of_the_mean_size": 1.5, "mean_absolute_difference_in_changes_between_members_as_percent_of_their_mean_size": 10.6}, "B2GP-PLYP-D3(BJ) against ωB97M-V": {"on_each_member's_sign": {"agree": 3, "disagree": 0}, "on_each_pair's_order": {"agree": 3, "disagree": 0}, "mean_difference": 0.263, "mean_absolute_difference_as_percent_of_the_mean_size": 3.3, "mean_absolute_difference_in_changes_between_members_as_percent_of_their_mean_size": 1.5}, "CCSD(T) against ωB97M-V": {"on_each_member's_sign": {"agree": 3, "disagree": 0}, "on_each_pair's_order": {"agree": 3, "disagree": 0}, "mean_difference": 0.193, "mean_absolute_difference_as_percent_of_the_mean_size": 2.4, "mean_absolute_difference_in_changes_between_members_as_percent_of_their_mean_size": 3.0}}}, {"quantity": "the adiabatic ionisation energy, in eV", "methods_and_checks": ["Single points in PySCF, in a triple-zeta basis with diffuse functions (quadruple zeta for CCSD(T)), on ωB97X-D3(BJ) structures, with a shared spin–orbit shift and, unless the value is vertical, zero-point energy. A member may never have been made. Each ion has the lowest form that any start reached. Other isomers weren't searched for, and may lie lower. The check that follows covers only the members that are marked as within it. On 23 measured adiabatic ionisation energies of transition metals' compounds (small oxides, carbonyls, Cp compounds and three monofluorides), ωB97M-V is off by a mean of 0.22 eV (2.9%), which passes the limit of 5% that was set beforehand, as do its trends."], "members": [{"member": "Pd(CO) (L = CO, carbonyl)", "ωB97M-V": 8.34, "PBE0-D3(BJ)": 8.52, "r²SCAN-D4": 8.76, "B2GP-PLYP-D3(BJ)": 8.69, "CCSD(T)": 8.57}, {"member": "Pd(PF3) (L = PF3, trifluorophosphine)", "ωB97M-V": 8.4, "PBE0-D3(BJ)": 8.43, "r²SCAN-D4": 8.54, "B2GP-PLYP-D3(BJ)": 8.67, "CCSD(T)": 8.58}, {"member": "Pd(PMe3) (L = PMe3, trimethylphosphine)", "ωB97M-V": 6.59, "PBE0-D3(BJ)": 6.57, "r²SCAN-D4": 6.67, "B2GP-PLYP-D3(BJ)": 6.85, "CCSD(T)": 6.85}], "agreement": {"margin": 0.05, "all methods": {"on_each_member's_sign": {"agree": 3, "disagree": 0}, "on_each_pair's_order": {"agree": 2, "disagree": 1}}, "PBE0-D3(BJ) against ωB97M-V": {"on_each_member's_sign": {"agree": 3, "disagree": 0}, "on_each_pair's_order": {"agree": 2, "disagree": 1}, "mean_difference": 0.0633, "mean_absolute_difference_as_percent_of_the_mean_size": 1.0, "mean_absolute_difference_in_changes_between_members_as_percent_of_their_mean_size": 11.0}, "r²SCAN-D4 against ωB97M-V": {"on_each_member's_sign": {"agree": 3, "disagree": 0}, "on_each_pair's_order": {"agree": 2, "disagree": 1}, "mean_difference": 0.213, "mean_absolute_difference_as_percent_of_the_mean_size": 2.7, "mean_absolute_difference_in_changes_between_members_as_percent_of_their_mean_size": 18.8}, "B2GP-PLYP-D3(BJ) against ωB97M-V": {"on_each_member's_sign": {"agree": 3, "disagree": 0}, "on_each_pair's_order": {"agree": 2, "disagree": 0, "too_close_to_tell": 1}, "mean_difference": 0.293, "mean_absolute_difference_as_percent_of_the_mean_size": 3.8, "mean_absolute_difference_in_changes_between_members_as_percent_of_their_mean_size": 5.0}, "CCSD(T) against ωB97M-V": {"on_each_member's_sign": {"agree": 3, "disagree": 0}, "on_each_pair's_order": {"agree": 2, "disagree": 0, "too_close_to_tell": 1}, "mean_difference": 0.223, "mean_absolute_difference_as_percent_of_the_mean_size": 2.9, "mean_absolute_difference_in_changes_between_members_as_percent_of_their_mean_size": 4.4}}}, {"quantity": "the adiabatic electron affinity, in eV", "methods_and_checks": ["Single points in PySCF, in a triple-zeta basis with diffuse functions (quadruple zeta for CCSD(T)), on ωB97X-D3(BJ) structures, with a shared spin–orbit shift and, unless the value is vertical, zero-point energy. A member may never have been made. Each ion has the lowest form that any start reached. Other isomers weren't searched for, and may lie lower. The check that follows covers only the members that are marked as within it. On 36 measured adiabatic electron affinities of transition metals' compounds (mostly oxides and carbonyls, with only two halides), ωB97M-V is off by a mean of 0.20 eV (9.8%), which passes the limit of 12% that was set beforehand, as do its trends."], "members": [{"member": "Pd(CO) (L = CO, carbonyl)", "ωB97M-V": 0.26, "PBE0-D3(BJ)": 0.52, "r²SCAN-D4": 0.69, "B2GP-PLYP-D3(BJ)": 0.53, "CCSD(T)": 0.57}, {"member": "Pd(PF3) (L = PF3, trifluorophosphine)", "ωB97M-V": 0.52, "PBE0-D3(BJ)": 0.72, "r²SCAN-D4": 0.87, "B2GP-PLYP-D3(BJ)": 0.73, "CCSD(T)": 0.76}, {"member": "Pd(PMe3) (L = PMe3, trimethylphosphine)", "note": "The lowest form found of Pd(PMe3)⁻ doesn't hold its electron in ωB97M-V."}], "agreement": {"margin": 0.05, "all methods": {"on_each_member's_sign": {"agree": 2, "disagree": 0}, "on_each_pair's_order": {"agree": 1, "disagree": 0}}, "PBE0-D3(BJ) against ωB97M-V": {"on_each_member's_sign": {"agree": 2, "disagree": 0}, "on_each_pair's_order": {"agree": 1, "disagree": 0}, "mean_difference": 0.23, "mean_absolute_difference_as_percent_of_the_mean_size": 59.0, "mean_absolute_difference_in_changes_between_members_as_percent_of_their_mean_size": 23.1}, "r²SCAN-D4 against ωB97M-V": {"on_each_member's_sign": {"agree": 2, "disagree": 0}, "on_each_pair's_order": {"agree": 1, "disagree": 0}, "mean_difference": 0.39, "mean_absolute_difference_as_percent_of_the_mean_size": 100.0, "mean_absolute_difference_in_changes_between_members_as_percent_of_their_mean_size": 30.8}, "B2GP-PLYP-D3(BJ) against ωB97M-V": {"on_each_member's_sign": {"agree": 2, "disagree": 0}, "on_each_pair's_order": {"agree": 1, "disagree": 0}, "mean_difference": 0.24, "mean_absolute_difference_as_percent_of_the_mean_size": 61.5, "mean_absolute_difference_in_changes_between_members_as_percent_of_their_mean_size": 23.1}, "CCSD(T) against ωB97M-V": {"on_each_member's_sign": {"agree": 2, "disagree": 0}, "on_each_pair's_order": {"agree": 1, "disagree": 0}, "mean_difference": 0.275, "mean_absolute_difference_as_percent_of_the_mean_size": 70.5, "mean_absolute_difference_in_changes_between_members_as_percent_of_their_mean_size": 26.9}}}, {"quantity": "the peak of the total cross section for ionisation by electrons, in Å²", "methods_and_checks": ["The binary-encounter-Bethe (BEB) model, on PySCF's Hartree–Fock orbitals with its threshold moved to DFT's ionisation energy, or on G₀W₀'s levels from ωB97X-D3(BJ). Both have core potentials beyond Ne. On 1 measured peak cross section of a transition metal's compound, BEB on Hartree–Fock's levels is off by 0.30 Å² (2.0%), but that is too few to judge."], "members": [{"member": "Pd(CO) (L = CO, carbonyl)", "BEB on Hartree–Fock's levels": 8.85, "BEB on G₀W₀'s levels": 10.4}, {"member": "Pd(PF3) (L = PF3, trifluorophosphine)", "BEB on Hartree–Fock's levels": 11.0, "BEB on G₀W₀'s levels": 13.2}, {"member": "Pd(PMe3) (L = PMe3, trimethylphosphine)", "BEB on Hartree–Fock's levels": 19.7, "BEB on G₀W₀'s levels": 23.3}], "agreement": {"BEB on G₀W₀'s levels against BEB on Hartree–Fock's levels": {"on_each_member's_sign": {"agree": 3, "disagree": 0}, "on_each_pair's_order": {"agree": 3, "disagree": 0}, "mean_difference": 2.45, "mean_absolute_difference_as_percent_of_the_mean_size": 18.6, "mean_absolute_difference_in_changes_between_members_as_percent_of_their_mean_size": 18.9}}}, {"quantity": "the mean static electronic polarisability, in Å³", "methods_and_checks": ["ωB97M-V without its VV10 term, in PySCF, with all electrons in x2c-TZVPPall and diffuse functions. The polarisability is the electronic part alone, from the dipole in small static fields. The check that follows covers only the members that are marked as within it. On 16 measured polarisabilities (of hydrides, halides, three metallocenes and OsO4), ωB97M-V is off by a mean of 0.31 Å³ (3.6%), which passes the limit of 6% that was set beforehand, as do its trends."], "members": [{"member": "Pd(CO) (L = CO, carbonyl)", "ωB97M-V": 6.41}, {"member": "Pd(PF3) (L = PF3, trifluorophosphine)", "ωB97M-V": 7.79}, {"member": "Pd(PMe3) (L = PMe3, trimethylphosphine)", "ωB97M-V": 15.0}]}]}